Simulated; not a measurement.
{"material": "NbH₂ on ZnTe(001)", "family": "metallic compounds on III–V and II–VI semiconductors", "design": {"semiconductor": "ZnTe", "face": "(001)", "contact": "NbH2"}, "name": "NbH₂ on ZnTe(001)", "semiconductor": "ZnTe", "semiconductor_face": "(001)", "contact": "NbH2", "contact_structure": "relaxed from COD 9009022", "contact_space_group": "Fm-3m", "spin": "none, so any magnetic order is left out", "terminating_element": null, "segregated_element": null, "method": "Periodic cells of alternating semiconductor and contact, each with two interfaces and its own orientation of the contact, which takes the strain. The learned potential PET-MAD chose each cell's endings and arrangement. Our DFT code then relaxed all but the semiconductor's middle in r²SCAN (PAW, 480 eV). A barrier joins r²SCAN's Fermi level to the bulk's HSE06 band edges through the electrostatic potential in that middle, with spin–orbit coupling in the valence edge. It and the interface energy are means of the cell's two interfaces. The interface energy is against the bulk semiconductor and the strained contact, whose strain energy is the learned potential's, at the chemical potentials given, which are in the middle of any range that is left free, and against the pure element for any added atoms. That with no reservoir has each cell at the potentials that favour it least, of those that the two crystals allow. A relaxation has settled once its forces are under 0.12 eV/Å and the next step promises under 0.03 eV, or once they are under 0.35 eV/Å and two steps have gained under 0.03 eV.", "check_against_measurements": {"summary": "This method failed its comparison with measurements on such contacts. Against 47 published barriers of cleanly laid contacts on III–V crystals, nearly all pure metals and two on an antimony-covered face, it was 0.30 eV off (root mean square), and 0.19 eV too low on average. The difference between two contacts on one crystal was 0.22 eV off, which is worse than the 0.17 eV of predicting none, though the difference between two semiconductors under one metal did beat that. These compounds, the ordered alloys and interface energies are unchecked. So these values are this method's, and aren't known to be a real contact's.", "properties": {}}, "notes": ["every interface is clean and at 0 K; the search lets the outer 3 to 4 Å of each crystal mix, which for a reactive metal can take up most or all of the contact, as that may be only 11 Å thick", "the search is short and can miss the lowest arrangement, and the barriers have no image lowering or band bending", "the k-mesh is shifted to leave out the zone's centre, so states at a band's very edge aren't sampled; a negative barrier means that the Fermi level lies in the band, and its size is rough", "VASP supplied the band edges' small steps from the k-mesh to the true extrema, and the spin–orbit shift", "the comparison with measurements above has no II–VI crystal; in a separate one, electron barriers on ZnS, ZnTe and CdTe were nearly 0.4 eV too low"], "caution": "Some of these results are doubtful; see the notes after them.", "electron_barrier_eV": 0.99, "hole_barrier_eV": 0.97, "hse06_band_gap_eV": 1.96, "interface_energy_J_per_m2": 1.42, "interface_energy_with_no_reservoir_J_per_m2": 1.73, "values_are": "means over the cells", "cells_without_a_result": 0, "barrier_standard_error_eV": 0.15, "barrier_standard_error_is": "from the difference between a cell's two interfaces", "chemical_potentials_against_the_elements_eV": {"Zn": -0.57, "Te": -0.57, "Nb": -0.41, "H": -0.2}, "cells": [{"contact_face": "(100)", "contact_strains_percent": [0.2, 0.2], "area_angstrom2": 93.5, "formula": "H109Nb47Te40Zn43", "electron_barrier_eV": 1.33, "hole_barrier_eV": 0.63, "interface_energy_J_per_m2": 1.38, "k_mesh": [4, 4, 1], "largest_force_eV_per_angstrom": 0.14, "relaxation_settled": true, "thickest_mixed_layer_angstrom": 1.2, "contact_atoms": 156, "contact_atoms_over_3.6_angstrom_from_the_semiconductors": 98, "structure_from_the_learned_potential": {"lattice_angstrom": [[4.324, 8.647, 0.0], [-8.647, 4.324, 0.0], [-1.989, 4.833, 38.342]], "species": ["H", "H", "H", "H", "H", "H", "H", "H", "H", "H", "H", "H", "H", "H", "H", "H", "H", "H", "Nb", "Nb", "Nb", "Nb", "Nb", "Nb", "Nb", "Nb", "Nb", "H", "H", "H", "H", "H", "H", "H", "H", "H", "H", "H", "H", "H", "H", "H", "H", "H", "H", "Nb", "Zn", "Zn", "Zn", "Zn", "H", "Te", "Te", "Te", "Te", "Te", "Zn", "Zn", "Zn", "Zn", "Zn", "Te", "Te", "Te", "Te", "Te", "Zn", "Zn", "Zn", "Zn", "Zn", "Te", "Te", "Te", "Te", "Te", "Zn", "Zn", "Zn", "Zn", "Zn", "Te", "Te", "Te", "Te", "Te", "Zn", "Zn", "Zn", "Zn", "Zn", "Te", "Te", "Te", "Te", "Te", "Zn", "Zn", "Zn", "Zn", "Zn", "Te", "Te", "Te", "Te", "Te", "Zn", "Zn", "Zn", "Zn", "Zn", "Te", "Te", "Te", "Te", "Te", "Zn", "Zn", "Zn", "Zn", "Zn", "Te", "Te", "Te", "Te", "Te", "Zn", "Zn", "Zn", "Zn", "Nb", "H", "H", "H", "H", "H", "H", "H", "H", "H", "H", "H", "H", "H", "H", "H", "H", "H", "H", "Nb", "Nb", "Nb", "Nb", "Nb", "Nb", "Nb", "Nb", "Nb", "H", "H", "H", "H", "H", "H", "H", "H", "H", "H", "H", "H", "H", "H", "H", "H", "H", "H", "Nb", "Nb", "Nb", "Nb", "Nb", "Nb", "Nb", "Nb", "Nb", "H", "H", "H", "H", "H", "H", "H", "H", "H", "H", "H", "H", "H", "H", "H", "H", "H", "H", "Nb", "Nb", "Nb", "Nb", "Nb", "Nb", "Nb", "Nb", "Nb", "H", "H", "H", "H", "H", "H", "H", "H", "H", "H", "H", "H", "H", "H", "H", "H", "H", "H", "Nb", "Nb", "Nb", "Nb", "Nb", "Nb", "Nb", "Nb", "Nb"], "cartesian_positions_angstrom": [[-3.679, 7.995, -15.133], [-5.112, 5.108, -15.133], [-5.819, 7.277, -15.125], [-2.972, 5.818, -15.122], [-7.289, 4.349, -15.104], [-0.802, 6.552, -15.107], [0.631, 2.229, -15.102], [-0.086, 4.373, -15.093], [2.046, 5.119, -15.08], [-1.503, 8.758, -15.094], [-4.401, 10.168, -15.079], [1.348, 7.299, -15.038], [-4.413, 2.947, -15.046], [3.515, 8.012, -15.035], [-2.237, 10.887, -15.05], [-2.2, 3.668, -15.035], [0.627, 9.422, -15.013], [-1.501, 1.473, -15.014], [-5.111, 8.719, -13.97], [-6.556, 5.818, -13.968], [-2.261, 7.283, -13.968], [-3.707, 4.444, -13.96], [0.605, 5.81, -13.911], [-3.712, 11.594, -13.887], [-0.724, 2.958, -13.895], [2.09, 8.681, -13.846], [-0.848, 10.148, -13.857], [-7.292, 4.41, -12.923], [-3.669, 8.016, -12.928], [2.044, 5.056, -12.916], [-1.592, 8.706, -12.902], [-5.75, 7.18, -12.906], [-5.149, 5.116, -12.889], [-3.057, 5.954, -12.84], [-2.241, 3.663, -12.826], [-0.056, 4.39, -12.806], [1.292, 7.212, -12.78], [0.485, 9.168, -12.774], [-4.494, 10.166, -12.772], [-0.883, 6.56, -12.78], [-1.333, 1.45, -12.757], [-4.522, 3.07, -12.77], [3.528, 7.945, -12.741], [-2.281, 10.819, -12.745], [0.762, 2.212, -12.754], [-3.042, 2.089, -12.016], [2.571, 6.506, -11.682], [-6.584, 6.61, -11.377], [-2.059, 6.374, -11.366], [-1.513, 10.786, -11.114], [-4.207, 2.141, -10.56], [2.154, 8.658, -10.005], [-2.161, 4.214, -9.94], [2.181, 4.442, -9.913], [-6.479, 4.384, -9.886], [-2.174, 8.568, -9.853], [0.05, 8.596, -8.426], [4.286, 8.682, -8.44], [-0.009, 4.321, -8.413], [-4.293, 4.346, -8.396], [-4.336, 8.651, -8.35], [0.007, 10.79, -6.908], [-4.325, 6.488, -6.853], [-4.332, 10.848, -6.89], [0.001, 2.169, -6.885], [0.002, 6.462, -6.868], [2.162, 6.486, -5.35], [-2.162, 2.162, -5.35], [-2.162, 6.486, -5.35], [-2.162, 10.809, -5.35], [-6.486, 6.486, -5.35], [2.162, 8.647, -3.822], [-2.162, 4.324, -3.822], [-2.162, 8.647, -3.822], [-6.486, 4.324, -3.822], [-6.486, 8.647, -3.822], [-4.324, 8.647, -2.293], [0.0, 0.0, -2.293], [0.0, 4.324, -2.293], [0.0, 8.647, -2.293], [-4.324, 4.324, -2.293], [-4.324, 10.809, -0.764], [0.0, 2.162, -0.764], [0.0, 6.486, -0.764], [0.0, 10.809, -0.764], [-4.324, 6.486, -0.764], [-2.162, 6.486, 0.764], [-2.162, 10.809, 0.764], [-6.486, 6.486, 0.764], [2.162, 6.486, 0.764], [-2.162, 2.162, 0.764], [-2.162, 8.647, 2.293], [-6.486, 4.324, 2.293], [-6.486, 8.647, 2.293], [2.162, 8.647, 2.293], [-2.162, 4.324, 2.293], [0.0, 4.324, 3.822], [0.0, 8.647, 3.822], [-4.324, 4.324, 3.822], [-4.324, 8.647, 3.822], [-8.647, 4.324, 3.822], [0.0, 6.486, 5.35], [0.0, 10.809, 5.35], [-4.324, 6.486, 5.35], [-4.324, 10.809, 5.35], [0.0, 2.162, 5.35], [-6.489, 6.494, 6.858], [2.165, 6.485, 6.881], [-2.167, 2.16, 6.885], [-2.162, 6.465, 6.873], [-2.158, 10.806, 6.864], [-6.5, 4.328, 8.363], [2.155, 4.314, 8.397], [-2.172, 8.64, 8.4], [-2.126, 4.32, 8.422], [2.146, 8.64, 8.425], [-4.336, 4.416, 9.852], [-4.338, 8.613, 9.911], [0.022, 0.081, 9.926], [-0.023, 8.517, 9.938], [0.039, 4.271, 10.004], [-0.209, 10.831, 11.293], [-4.501, 10.818, 11.412], [-4.16, 6.475, 11.469], [-0.045, 2.145, 11.489], [-0.021, 6.433, 11.542], [-6.421, 6.511, 12.816], [-2.386, 10.62, 12.871], [2.193, 6.842, 13.218], [-3.374, 2.574, 13.514], [-2.028, 5.787, 13.615], [-2.101, 9.368, 14.246], [-2.836, 4.155, 14.251], [-1.238, 7.374, 14.251], [-0.486, 4.845, 14.271], [-6.411, 7.695, 14.307], [-1.944, 1.927, 14.295], [0.895, 7.791, 14.286], [2.982, 8.429, 14.315], [1.564, 5.534, 14.318], [-5.806, 5.542, 14.35], [-4.243, 8.534, 14.338], [-4.968, 3.422, 14.37], [-3.66, 6.406, 14.385], [-2.708, 11.489, 14.416], [0.089, 9.851, 14.417], [-4.945, 10.649, 14.457], [0.106, 2.696, 14.456], [-7.877, 4.929, 14.474], [-2.8, 7.85, 15.398], [0.136, 6.365, 15.402], [-1.338, 3.445, 15.428], [1.577, 9.186, 15.438], [-5.662, 9.189, 15.452], [-4.283, 4.859, 15.469], [-1.352, 10.666, 15.472], [-7.118, 6.329, 15.504], [-4.233, 12.117, 15.508], [-3.509, 6.371, 16.566], [-1.341, 7.077, 16.556], [-0.611, 4.913, 16.57], [-2.808, 4.179, 16.583], [-2.068, 2.028, 16.59], [1.501, 5.607, 16.586], [-2.062, 9.2, 16.602], [-4.206, 8.465, 16.609], [0.809, 7.767, 16.59], [0.118, 9.932, 16.607], [-5.641, 5.588, 16.637], [0.054, 2.761, 16.632], [-2.777, 11.38, 16.634], [-4.954, 10.619, 16.622], [-4.952, 3.444, 16.642], [2.98, 8.496, 16.634], [-6.388, 7.777, 16.653], [-7.832, 4.902, 16.672], [-3.51, 9.938, 17.683], [-0.616, 8.496, 17.662], [2.258, 7.042, 17.666], [-4.947, 7.048, 17.688], [-2.072, 5.623, 17.653], [0.809, 4.185, 17.683], [-6.394, 4.169, 17.706], [-3.499, 2.735, 17.676], [-0.645, 1.298, 17.689], [-6.394, 7.773, 18.824], [-3.498, 6.328, 18.812], [-0.643, 4.901, 18.8], [-7.841, 4.911, 18.828], [-4.933, 3.452, 18.828], [-2.077, 2.021, 18.826], [-4.952, 10.652, 18.818], [-2.056, 9.209, 18.814], [0.819, 7.778, 18.81], [-2.79, 11.366, 18.825], [0.093, 9.94, 18.814], [2.968, 8.486, 18.816], [-4.226, 8.49, 18.824], [-1.352, 7.058, 18.799], [1.544, 5.61, 18.823], [-5.673, 5.62, 18.836], [-2.794, 4.193, 18.808], [0.098, 2.736, 18.827], [-2.788, 7.769, 19.938], [0.086, 6.332, 19.923], [-5.667, 9.206, 19.943], [-4.229, 4.907, 19.949], [-1.357, 3.47, 19.928], [-7.106, 6.345, 19.951], [-1.346, 10.66, 19.938], [1.53, 9.227, 19.938], [-4.23, 12.101, 19.918], [-5.662, 5.635, 21.086], [-2.793, 4.17, 21.063], [0.086, 2.744, 21.046], [-2.789, 11.39, 21.053], [0.102, 9.955, 21.061], [2.984, 8.521, 21.036], [-4.229, 8.475, 21.075], [-1.344, 7.048, 21.056], [1.528, 5.608, 21.042], [-2.066, 9.214, 21.052], [0.806, 7.776, 21.036], [-4.934, 10.656, 21.04], [-3.514, 6.343, 21.082], [-0.624, 4.895, 21.055], [-6.358, 7.763, 21.086], [-4.952, 3.455, 21.064], [-2.091, 2.028, 21.055], [-7.837, 4.893, 21.062], [-2.072, 5.604, 22.199], [0.82, 4.163, 22.186], [-4.935, 7.053, 22.256], [-3.52, 2.745, 22.223], [-0.644, 1.321, 22.187], [-6.385, 4.184, 22.203], [-0.619, 8.506, 22.191], [2.26, 7.068, 22.153], [-3.507, 9.936, 22.19]]}, "structure_relaxed_in_r2scan": {"lattice_angstrom": [[4.324, 8.647, 0.0], [-8.647, 4.324, 0.0], [-1.979, 4.832, 38.429]], "species": ["H", "H", "H", "H", "H", "H", "H", "H", "H", "H", "H", "H", "H", "H", "H", "H", "H", "H", "Nb", "Nb", "Nb", "Nb", "Nb", "Nb", "Nb", "Nb", "Nb", "H", "H", "H", "H", "H", "H", "H", "H", "H", "H", "H", "H", "H", "H", "H", "H", "H", "H", "Nb", "Zn", "Zn", "Zn", "Zn", "H", "Te", "Te", "Te", "Te", "Te", "Zn", "Zn", "Zn", "Zn", "Zn", "Te", "Te", "Te", "Te", "Te", "Zn", "Zn", "Zn", "Zn", "Zn", "Te", "Te", "Te", "Te", "Te", "Zn", "Zn", "Zn", "Zn", "Zn", "Te", "Te", "Te", "Te", "Te", "Zn", "Zn", "Zn", "Zn", "Zn", "Te", "Te", "Te", "Te", "Te", "Zn", "Zn", "Zn", "Zn", "Zn", "Te", "Te", "Te", "Te", "Te", "Zn", "Zn", "Zn", "Zn", "Zn", "Te", "Te", "Te", "Te", "Te", "Zn", "Zn", "Zn", "Zn", "Zn", "Te", "Te", "Te", "Te", "Te", "Zn", "Zn", "Zn", "Zn", "Nb", "H", "H", "H", "H", "H", "H", "H", "H", "H", "H", "H", "H", "H", "H", "H", "H", "H", "H", "Nb", "Nb", "Nb", "Nb", "Nb", "Nb", "Nb", "Nb", "Nb", "H", "H", "H", "H", "H", "H", "H", "H", "H", "H", "H", "H", "H", "H", "H", "H", "H", "H", "Nb", "Nb", "Nb", "Nb", "Nb", "Nb", "Nb", "Nb", "Nb", "H", "H", "H", "H", "H", "H", "H", "H", "H", "H", "H", "H", "H", "H", "H", "H", "H", "H", "Nb", "Nb", "Nb", "Nb", "Nb", "Nb", "Nb", "Nb", "Nb", "H", "H", "H", "H", "H", "H", "H", "H", "H", "H", "H", "H", "H", "H", "H", "H", "H", "H", "Nb", "Nb", "Nb", "Nb", "Nb", "Nb", "Nb", "Nb", "Nb"], "cartesian_positions_angstrom": [[-3.669, 7.963, -15.141], [-5.128, 5.107, -15.143], [-5.837, 7.271, -15.145], [-2.974, 5.81, -15.137], [-7.3, 4.371, -15.13], [-0.831, 6.545, -15.134], [0.634, 2.226, -15.127], [-0.097, 4.358, -15.142], [2.061, 5.103, -15.13], [-1.508, 8.726, -15.083], [-4.396, 10.173, -15.104], [1.353, 7.286, -15.088], [-4.431, 2.911, -15.092], [3.517, 8.007, -15.094], [-2.225, 10.87, -15.053], [-2.225, 3.652, -15.117], [0.618, 9.431, -15.082], [-1.525, 1.496, -15.102], [-5.098, 8.712, -14.047], [-6.569, 5.826, -13.991], [-2.256, 7.246, -13.963], [-3.712, 4.381, -14.036], [0.598, 5.795, -14.027], [-3.712, 11.609, -13.97], [-0.768, 2.944, -13.996], [2.078, 8.727, -13.984], [-0.789, 10.142, -13.89], [-7.296, 4.412, -12.948], [-3.67, 7.99, -12.922], [2.042, 5.062, -13.012], [-1.555, 8.665, -12.911], [-5.782, 7.23, -12.946], [-5.149, 5.123, -12.937], [-3.033, 5.844, -12.899], [-2.247, 3.648, -12.876], [-0.079, 4.389, -12.904], [1.284, 7.209, -12.864], [0.589, 9.246, -12.801], [-4.491, 10.175, -12.829], [-0.859, 6.534, -12.831], [-1.395, 1.493, -12.793], [-4.459, 3.11, -12.756], [3.526, 7.978, -12.86], [-2.266, 10.866, -12.784], [0.723, 2.23, -12.83], [-3.015, 2.148, -11.976], [2.53, 6.506, -11.753], [-6.576, 6.46, -11.377], [-2.112, 6.536, -11.352], [-1.469, 10.75, -11.146], [-4.177, 2.222, -10.541], [2.15, 8.643, -10.045], [-2.18, 4.27, -10.012], [2.192, 4.392, -9.997], [-6.487, 4.327, -9.84], [-2.18, 8.626, -9.767], [0.066, 8.588, -8.368], [4.26, 8.683, -8.414], [-0.016, 4.321, -8.473], [-4.273, 4.364, -8.381], [-4.386, 8.659, -8.335], [0.02, 10.803, -6.89], [-4.327, 6.496, -6.843], [-4.345, 10.845, -6.872], [0.001, 2.187, -6.893], [0.005, 6.436, -6.869], [2.162, 6.486, -5.35], [-2.162, 2.162, -5.35], [-2.162, 6.486, -5.35], [-2.162, 10.809, -5.35], [-6.486, 6.486, -5.35], [2.162, 8.647, -3.822], [-2.162, 4.324, -3.822], [-2.162, 8.647, -3.822], [-6.486, 4.324, -3.822], [-6.486, 8.647, -3.822], [-4.324, 8.647, -2.293], [0.0, 0.0, -2.293], [0.0, 4.324, -2.293], [0.0, 8.647, -2.293], [-4.324, 4.324, -2.293], [-4.324, 10.809, -0.764], [0.0, 2.162, -0.764], [0.0, 6.486, -0.764], [0.0, 10.809, -0.764], [-4.324, 6.486, -0.764], [-2.162, 6.486, 0.764], [-2.162, 10.809, 0.764], [-6.486, 6.486, 0.764], [2.162, 6.486, 0.764], [-2.162, 2.162, 0.764], [-2.162, 8.647, 2.293], [-6.486, 4.324, 2.293], [-6.486, 8.647, 2.293], [2.162, 8.647, 2.293], [-2.162, 4.324, 2.293], [0.0, 4.324, 3.822], [0.0, 8.647, 3.822], [-4.324, 4.324, 3.822], [-4.324, 8.647, 3.822], [-8.647, 4.324, 3.822], [0.0, 6.486, 5.35], [0.0, 10.809, 5.35], [-4.324, 6.486, 5.35], [-4.324, 10.809, 5.35], [0.0, 2.162, 5.35], [-6.488, 6.501, 6.859], [2.165, 6.486, 6.873], [-2.168, 2.167, 6.885], [-2.164, 6.492, 6.874], [-2.158, 10.814, 6.867], [-6.494, 4.342, 8.366], [2.181, 4.323, 8.394], [-2.173, 8.662, 8.41], [-2.135, 4.341, 8.398], [2.163, 8.637, 8.402], [-4.33, 4.439, 9.853], [-4.332, 8.645, 9.944], [0.024, 0.106, 9.918], [-0.0, 8.542, 9.91], [0.044, 4.259, 9.938], [-0.135, 10.848, 11.293], [-4.463, 10.854, 11.468], [-4.213, 6.5, 11.513], [-0.135, 2.17, 11.467], [-0.021, 6.442, 11.505], [-6.547, 6.502, 12.801], [-2.279, 10.61, 12.854], [2.125, 6.732, 13.2], [-3.423, 2.607, 13.594], [-2.124, 5.91, 13.522], [-2.092, 9.338, 14.26], [-2.781, 4.241, 14.255], [-1.207, 7.354, 14.258], [-0.649, 4.922, 14.268], [-6.381, 7.706, 14.322], [-1.984, 1.939, 14.331], [0.926, 7.775, 14.317], [3.001, 8.47, 14.406], [1.542, 5.493, 14.342], [-5.712, 5.546, 14.378], [-4.257, 8.548, 14.379], [-4.955, 3.433, 14.364], [-3.726, 6.384, 14.361], [-2.751, 11.476, 14.43], [0.077, 9.827, 14.419], [-4.963, 10.653, 14.508], [0.119, 2.749, 14.466], [-7.85, 4.907, 14.438], [-2.774, 7.773, 15.386], [0.081, 6.353, 15.463], [-1.351, 3.479, 15.481], [1.56, 9.169, 15.503], [-5.668, 9.189, 15.512], [-4.22, 4.862, 15.5], [-1.362, 10.657, 15.477], [-7.094, 6.325, 15.473], [-4.225, 12.122, 15.563], [-3.504, 6.363, 16.592], [-1.357, 7.057, 16.574], [-0.612, 4.904, 16.583], [-2.79, 4.164, 16.604], [-2.051, 2.023, 16.591], [1.5, 5.608, 16.584], [-2.069, 9.214, 16.582], [-4.219, 8.466, 16.602], [0.815, 7.75, 16.598], [0.105, 9.926, 16.611], [-5.644, 5.586, 16.621], [0.068, 2.74, 16.61], [-2.768, 11.372, 16.632], [-4.956, 10.626, 16.631], [-4.943, 3.439, 16.624], [2.977, 8.494, 16.642], [-6.399, 7.753, 16.628], [-7.809, 4.913, 16.654], [-3.515, 9.947, 17.714], [-0.621, 8.481, 17.683], [2.261, 7.04, 17.707], [-4.957, 7.04, 17.728], [-2.071, 5.598, 17.693], [0.812, 4.17, 17.712], [-6.382, 4.156, 17.74], [-3.493, 2.715, 17.711], [-0.632, 1.278, 17.715], [-6.4, 7.762, 18.848], [-3.508, 6.313, 18.826], [-0.633, 4.884, 18.825], [-7.836, 4.883, 18.853], [-4.927, 3.437, 18.84], [-2.064, 2.007, 18.839], [-4.946, 10.662, 18.841], [-2.058, 9.211, 18.816], [0.812, 7.77, 18.821], [-2.791, 11.367, 18.849], [0.097, 9.922, 18.823], [2.981, 8.478, 18.837], [-4.235, 8.493, 18.828], [-1.347, 7.043, 18.809], [1.54, 5.601, 18.829], [-5.672, 5.607, 18.855], [-2.783, 4.165, 18.83], [0.098, 2.723, 18.836], [-2.798, 7.773, 19.942], [0.1, 6.325, 19.951], [-5.666, 9.212, 19.963], [-4.223, 4.881, 19.973], [-1.349, 3.448, 19.965], [-7.117, 6.324, 19.979], [-1.334, 10.656, 19.958], [1.54, 9.209, 19.952], [-4.228, 12.095, 19.983], [-5.666, 5.609, 21.102], [-2.782, 4.164, 21.101], [0.087, 2.73, 21.105], [-2.772, 11.375, 21.093], [0.115, 9.947, 21.091], [2.978, 8.515, 21.091], [-4.228, 8.478, 21.086], [-1.348, 7.052, 21.076], [1.526, 5.596, 21.082], [-2.065, 9.209, 21.071], [0.815, 7.768, 21.071], [-4.94, 10.651, 21.082], [-3.51, 6.341, 21.088], [-0.617, 4.894, 21.092], [-6.389, 7.766, 21.096], [-4.946, 3.443, 21.104], [-2.069, 2.006, 21.1], [-7.836, 4.884, 21.118], [-2.074, 5.616, 22.204], [0.823, 4.158, 22.229], [-4.949, 7.047, 22.215], [-3.504, 2.727, 22.246], [-0.634, 1.299, 22.246], [-6.378, 4.169, 22.225], [-0.611, 8.499, 22.203], [2.26, 7.051, 22.177], [-3.508, 9.923, 22.2]]}}, {"contact_face": "(100)", "contact_strains_percent": [-4.9, -4.9], "area_angstrom2": 37.4, "formula": "H35Nb20Te16Zn14", "electron_barrier_eV": 0.71, "hole_barrier_eV": 1.25, "interface_energy_J_per_m2": 1.37, "rough_electron_barriers_at_the_semiconductors_upper_and_lower_faces_from_the_field_in_its_middle_eV": [1.06, 0.35], "k_mesh": [4, 4, 1], "largest_force_eV_per_angstrom": 0.117, "relaxation_settled": true, "thickest_mixed_layer_angstrom": 0.0, "contact_atoms": 55, "contact_atoms_over_3.6_angstrom_from_the_semiconductors": 28, "structure_from_the_learned_potential": {"lattice_angstrom": [[4.324, 4.324, 0.0], [-4.324, 4.324, 0.0], [-0.078, -4.032, 34.933]], "species": ["Nb", "Nb", "Nb", "Nb", "H", "H", "H", "H", "H", "H", "H", "Nb", "Nb", "Nb", "Nb", "H", "H", "Te", "Te", "Zn", "Zn", "Te", "Te", "Zn", "Zn", "Te", "Te", "Zn", "Zn", "Te", "Te", "Zn", "Zn", "Te", "Te", "Zn", "Zn", "Te", "Te", "Zn", "Zn", "Te", "Te", "Zn", "Zn", "Te", "Te", "H", "H", "Nb", "Nb", "Nb", "Nb", "H", "H", "H", "H", "H", "H", "H", "H", "Nb", "Nb", "Nb", "Nb", "H", "H", "H", "H", "H", "H", "H", "H", "Nb", "Nb", "Nb", "Nb", "H", "H", "H", "H", "H", "H", "H", "H"], "cartesian_positions_angstrom": [[-2.068, 4.101, -14.337], [0.135, 1.954, -14.315], [2.277, 4.09, -14.316], [0.086, 6.242, -14.296], [-0.854, 3.202, -13.122], [3.466, 5.049, -13.131], [-1.155, 5.325, -13.058], [-2.964, 2.854, -13.121], [1.102, 3.176, -13.06], [1.277, 5.233, -13.015], [-3.238, 5.053, -13.058], [-0.038, 7.961, -12.035], [-1.657, 1.968, -11.898], [0.006, 4.441, -11.676], [1.959, 2.006, -11.791], [0.09, 2.514, -11.06], [-0.497, 6.259, -11.073], [-2.38, 4.064, -9.964], [2.37, 4.247, -9.937], [-0.03, 4.416, -8.688], [0.009, 8.66, -8.062], [0.009, 2.309, -6.933], [-0.006, 6.381, -6.885], [2.162, 6.486, -5.35], [2.162, 2.162, -5.35], [-2.162, 4.324, -3.822], [2.162, 4.324, -3.822], [4.324, 4.324, -2.293], [0.0, 4.324, -2.293], [0.0, 2.162, -0.764], [0.0, 6.486, -0.764], [2.162, 6.486, 0.764], [2.162, 2.162, 0.764], [-2.162, 4.324, 2.293], [2.162, 4.324, 2.293], [4.324, 4.324, 3.822], [0.0, 4.324, 3.822], [0.0, 2.162, 5.35], [0.0, 6.486, 5.35], [2.172, 6.387, 6.873], [2.17, 2.257, 6.863], [1.853, 4.315, 8.451], [-2.063, 4.33, 8.386], [4.205, 4.311, 9.306], [-1.46, 4.363, 10.972], [0.02, 2.073, 11.215], [0.163, 6.553, 11.228], [2.204, 3.788, 12.377], [-2.852, 4.374, 12.509], [-2.121, 6.113, 13.088], [3.895, 4.349, 13.192], [-2.108, 2.681, 13.195], [0.523, 4.359, 13.2], [-0.857, 5.35, 14.393], [-1.171, 1.333, 14.42], [1.263, 5.654, 14.42], [0.963, 1.041, 14.424], [-0.834, 3.459, 14.432], [-1.179, 7.416, 14.445], [1.263, 3.104, 14.443], [-3.372, 3.437, 14.459], [-2.107, 4.409, 15.636], [0.038, 2.224, 15.666], [0.05, 6.545, 15.669], [2.21, 4.386, 15.636], [1.119, 1.137, 16.905], [-1.044, 3.311, 16.906], [3.282, 3.304, 16.909], [1.134, 5.462, 16.911], [-1.016, 5.451, 16.908], [1.145, 3.29, 16.908], [-3.211, 3.341, 16.905], [-1.066, 1.162, 16.907], [-2.141, 2.239, 18.127], [0.03, 0.089, 18.138], [0.042, 4.366, 18.137], [2.22, 2.217, 18.138], [-3.216, 3.335, 19.361], [-1.076, 1.159, 19.366], [-1.024, 5.453, 19.361], [1.118, 3.268, 19.361], [-1.048, 3.297, 19.37], [1.136, 1.16, 19.373], [1.096, 5.464, 19.351], [3.281, 3.315, 19.364]]}, "structure_relaxed_in_r2scan": {"lattice_angstrom": [[4.324, 4.324, 0.0], [-4.324, 4.324, 0.0], [-0.011, -4.099, 34.75]], "species": ["Nb", "Nb", "Nb", "Nb", "H", "H", "H", "H", "H", "H", "H", "Nb", "Nb", "Nb", "Nb", "H", "H", "Te", "Te", "Zn", "Zn", "Te", "Te", "Zn", "Zn", "Te", "Te", "Zn", "Zn", "Te", "Te", "Zn", "Zn", "Te", "Te", "Zn", "Zn", "Te", "Te", "Zn", "Zn", "Te", "Te", "Zn", "Zn", "Te", "Te", "H", "H", "Nb", "Nb", "Nb", "Nb", "H", "H", "H", "H", "H", "H", "H", "H", "Nb", "Nb", "Nb", "Nb", "H", "H", "H", "H", "H", "H", "H", "H", "Nb", "Nb", "Nb", "Nb", "H", "H", "H", "H", "H", "H", "H", "H"], "cartesian_positions_angstrom": [[-2.07, 4.147, -14.288], [0.104, 1.979, -14.276], [2.258, 4.116, -14.244], [0.07, 6.286, -14.224], [-0.85, 3.245, -13.065], [3.445, 5.06, -13.07], [-1.081, 5.278, -13.014], [-2.934, 2.901, -13.086], [1.121, 3.138, -13.025], [1.268, 5.249, -12.963], [-3.218, 5.086, -13.016], [-0.01, 7.967, -12.051], [-1.676, 2.009, -11.897], [0.053, 4.414, -11.665], [2.04, 1.972, -11.817], [0.108, 2.536, -11.068], [-0.446, 6.226, -11.043], [-2.43, 4.088, -9.968], [2.418, 4.272, -9.989], [-0.032, 4.395, -8.736], [-0.007, 8.637, -8.057], [0.007, 2.292, -6.917], [-0.009, 6.358, -6.874], [2.162, 6.486, -5.35], [2.162, 2.162, -5.35], [-2.162, 4.324, -3.822], [2.162, 4.324, -3.822], [4.324, 4.324, -2.293], [0.0, 4.324, -2.293], [0.0, 2.162, -0.764], [0.0, 6.486, -0.764], [2.162, 6.486, 0.764], [2.162, 2.162, 0.764], [-2.162, 4.324, 2.293], [2.162, 4.324, 2.293], [4.324, 4.324, 3.822], [0.0, 4.324, 3.822], [0.0, 2.162, 5.35], [0.0, 6.486, 5.35], [2.169, 6.39, 6.895], [2.17, 2.277, 6.894], [1.844, 4.334, 8.465], [-2.148, 4.34, 8.379], [4.158, 4.35, 9.453], [-1.57, 4.37, 10.945], [0.084, 2.158, 11.363], [0.092, 6.565, 11.36], [2.201, 4.333, 12.237], [-3.038, 4.362, 12.543], [-2.09, 5.891, 13.194], [3.79, 4.361, 13.26], [-2.09, 2.837, 13.192], [0.604, 4.366, 13.278], [-0.768, 5.299, 14.425], [-1.183, 1.407, 14.403], [1.288, 5.724, 14.398], [0.91, 0.983, 14.458], [-0.773, 3.43, 14.429], [-1.181, 7.31, 14.392], [1.292, 3.007, 14.392], [-3.411, 3.429, 14.461], [-2.082, 4.361, 15.697], [0.059, 2.206, 15.67], [0.055, 6.534, 15.671], [2.219, 4.357, 15.658], [1.142, 1.134, 16.89], [-1.001, 3.282, 16.895], [3.306, 3.289, 16.893], [1.14, 5.449, 16.88], [-1.001, 5.444, 16.901], [1.15, 3.272, 16.892], [-3.198, 3.297, 16.893], [-1.037, 1.128, 16.88], [-2.104, 2.203, 18.08], [0.07, 0.064, 18.094], [0.056, 4.358, 18.103], [2.235, 2.206, 18.095], [-3.173, 3.302, 19.28], [-1.026, 1.154, 19.28], [-1.008, 5.439, 19.304], [1.138, 3.27, 19.299], [-1.007, 3.259, 19.301], [1.179, 1.128, 19.3], [1.141, 5.437, 19.272], [3.33, 3.281, 19.278]]}}, {"contact_face": "(110)", "contact_strains_percent": [0.9, -4.9], "area_angstrom2": 56.1, "formula": "H59Nb31Te24Zn22", "electron_barrier_eV": 0.98, "hole_barrier_eV": 0.98, "interface_energy_J_per_m2": 1.28, "rough_electron_barriers_at_the_semiconductors_upper_and_lower_faces_from_the_field_in_its_middle_eV": [0.69, 1.27], "k_mesh": [6, 4, 1], "largest_force_eV_per_angstrom": 0.14, "relaxation_settled": true, "thickest_mixed_layer_angstrom": 0.0, "contact_atoms": 90, "contact_atoms_over_3.6_angstrom_from_the_semiconductors": 59, "structure_from_the_learned_potential": {"lattice_angstrom": [[4.324, 4.324, 0.0], [-8.647, 4.324, 0.0], [-5.828, 0.074, 36.698]], "species": ["Nb", "Nb", "Nb", "Nb", "H", "H", "H", "H", "H", "H", "H", "H", "H", "H", "H", "H", "H", "H", "H", "H", "Nb", "Nb", "Nb", "Nb", "Nb", "Nb", "Nb", "H", "Nb", "H", "H", "H", "H", "H", "H", "H", "H", "Zn", "Te", "Te", "Te", "Zn", "Zn", "Zn", "Te", "Te", "Te", "Zn", "Zn", "Zn", "Te", "Te", "Te", "Zn", "Zn", "Zn", "Te", "Te", "Te", "Zn", "Zn", "Zn", "Te", "Te", "Te", "Zn", "Zn", "Zn", "Te", "Te", "Te", "Zn", "Zn", "Zn", "Te", "Te", "Te", "Zn", "Zn", "Zn", "Te", "Te", "Te", "H", "H", "Nb", "Nb", "Nb", "H", "H", "Nb", "Nb", "H", "Nb", "H", "Nb", "H", "H", "H", "H", "H", "H", "H", "Nb", "H", "H", "Nb", "H", "H", "H", "Nb", "Nb", "Nb", "Nb", "Nb", "Nb", "H", "H", "H", "H", "H", "H", "H", "H", "Nb", "Nb", "Nb", "Nb", "H", "H", "H", "H", "H", "H", "H", "H"], "cartesian_positions_angstrom": [[1.913, 5.416, -15.78], [-5.666, 4.343, -15.79], [-3.509, 6.526, -15.747], [-0.252, 3.252, -15.722], [-3.73, 4.596, -15.761], [-2.176, 3.027, -15.746], [-1.564, 6.733, -15.729], [-0.018, 5.191, -15.718], [1.684, 3.489, -15.708], [-5.44, 6.289, -15.703], [-0.466, 1.32, -15.717], [-7.601, 4.138, -15.713], [-1.194, 3.973, -14.168], [-3.317, 1.773, -14.19], [-5.022, 3.465, -14.154], [-6.528, 5.032, -14.16], [2.58, 4.575, -14.122], [-2.824, 5.626, -14.129], [-4.398, 7.174, -14.107], [0.373, 2.39, -14.069], [-3.091, 3.712, -14.105], [-0.897, 5.871, -14.05], [2.328, 2.644, -14.027], [0.204, 0.466, -14.022], [1.54, 5.115, -12.565], [-3.818, 6.103, -12.596], [-6.063, 4.024, -12.56], [-2.592, 2.744, -12.468], [-0.684, 3.024, -12.421], [1.305, 3.228, -12.462], [-0.844, 1.103, -12.437], [-4.068, 4.215, -12.436], [-1.876, 6.442, -12.427], [-5.743, 6.002, -12.358], [-3.644, 8.119, -12.362], [-0.349, 5.047, -12.333], [-0.097, 2.171, -10.855], [1.588, 2.103, -10.808], [-2.153, 4.423, -10.14], [2.13, 4.426, -9.831], [-6.457, 4.13, -9.76], [-0.133, 4.41, -8.468], [-4.152, 4.242, -8.45], [4.288, 4.32, -8.313], [-4.317, 6.43, -6.892], [-0.01, 2.22, -6.9], [0.005, 6.486, -6.848], [-2.162, 2.162, -5.35], [-2.162, 6.486, -5.35], [2.162, 2.162, -5.35], [-2.162, 4.324, -3.822], [-6.486, 4.324, -3.822], [2.162, 4.324, -3.822], [0.0, 0.0, -2.293], [0.0, 4.324, -2.293], [-4.324, 4.324, -2.293], [0.0, 2.162, -0.764], [0.0, 6.486, -0.764], [-4.324, 6.486, -0.764], [-2.162, 6.486, 0.764], [2.162, 2.162, 0.764], [-2.162, 2.162, 0.764], [-6.486, 4.324, 2.293], [2.162, 4.324, 2.293], [-2.162, 4.324, 2.293], [0.0, 4.324, 3.822], [-4.324, 4.324, 3.822], [0.0, 0.0, 3.822], [0.0, 6.486, 5.35], [-4.324, 6.486, 5.35], [0.0, 2.162, 5.35], [2.158, 2.178, 6.874], [-2.143, 2.114, 6.851], [-2.178, 6.52, 6.847], [-2.143, 4.315, 8.331], [-6.563, 4.339, 8.423], [2.213, 4.323, 8.477], [-4.34, 4.012, 9.727], [0.002, 4.54, 9.844], [-4.311, 8.565, 10.119], [-4.037, 6.044, 11.498], [-0.223, 2.452, 11.536], [-0.149, 6.534, 11.617], [-6.653, 4.435, 12.647], [2.406, 3.974, 12.688], [-2.542, 3.628, 13.062], [4.332, 4.215, 12.88], [-6.405, 6.325, 13.042], [-0.084, 4.592, 14.242], [-1.658, 6.018, 14.199], [-3.573, 5.913, 14.35], [-5.743, 3.643, 14.299], [-3.838, 3.986, 14.403], [-0.304, 2.664, 14.424], [-2.223, 2.367, 14.402], [1.863, 4.795, 14.467], [-3.373, 7.813, 14.411], [-0.542, 0.739, 14.535], [-5.48, 5.581, 14.532], [1.582, 2.878, 14.586], [2.542, 3.928, 16.079], [-6.522, 4.347, 15.995], [-5.019, 2.881, 15.988], [-0.93, 5.275, 15.933], [-2.877, 5.058, 16.024], [-4.396, 6.531, 16.084], [-3.091, 3.111, 16.017], [1.0, 5.506, 16.082], [-1.151, 3.33, 16.08], [0.377, 1.767, 16.101], [-6.321, 6.296, 16.154], [-8.479, 4.154, 16.127], [-5.866, 3.502, 17.666], [-0.488, 2.463, 17.7], [-3.704, 5.677, 17.692], [1.667, 4.626, 17.695], [-1.767, 5.895, 17.64], [-0.731, 0.533, 17.726], [-3.94, 3.748, 17.685], [1.437, 2.701, 17.741], [-0.272, 4.41, 17.636], [-7.786, 3.269, 17.729], [-2.42, 2.238, 17.683], [-5.622, 5.419, 17.747], [-6.503, 6.14, 19.348], [-1.107, 5.072, 19.32], [-8.66, 3.984, 19.331], [-3.269, 2.909, 19.355], [-6.725, 4.198, 19.324], [-1.352, 3.148, 19.328], [-4.582, 6.378, 19.31], [-3.516, 0.991, 19.312], [-5.2, 2.671, 19.331], [0.21, 1.588, 19.338], [-3.021, 4.821, 19.319], [2.384, 3.742, 19.307]]}, "structure_relaxed_in_r2scan": {"lattice_angstrom": [[4.324, 4.324, 0.0], [-8.647, 4.324, 0.0], [-5.335, 0.759, 36.762]], "species": ["Nb", "Nb", "Nb", "Nb", "H", "H", "H", "H", "H", "H", "H", "H", "H", "H", "H", "H", "H", "H", "H", "H", "Nb", "Nb", "Nb", "Nb", "Nb", "Nb", "Nb", "H", "Nb", "H", "H", "H", "H", "H", "H", "H", "H", "Zn", "Te", "Te", "Te", "Zn", "Zn", "Zn", "Te", "Te", "Te", "Zn", "Zn", "Zn", "Te", "Te", "Te", "Zn", "Zn", "Zn", "Te", "Te", "Te", "Zn", "Zn", "Zn", "Te", "Te", "Te", "Zn", "Zn", "Zn", "Te", "Te", "Te", "Zn", "Zn", "Zn", "Te", "Te", "Te", "Zn", "Zn", "Zn", "Te", "Te", "Te", "H", "H", "Nb", "Nb", "Nb", "H", "H", "Nb", "Nb", "H", "Nb", "H", "Nb", "H", "H", "H", "H", "H", "H", "H", "Nb", "H", "H", "Nb", "H", "H", "H", "Nb", "Nb", "Nb", "Nb", "Nb", "Nb", "H", "H", "H", "H", "H", "H", "H", "H", "Nb", "Nb", "Nb", "Nb", "H", "H", "H", "H", "H", "H", "H", "H"], "cartesian_positions_angstrom": [[1.633, 5.029, -15.819], [-5.95, 3.969, -15.823], [-3.78, 6.132, -15.79], [-0.538, 2.873, -15.799], [-4.016, 4.2, -15.777], [-2.475, 2.652, -15.772], [-1.844, 6.362, -15.782], [-0.303, 4.805, -15.789], [1.399, 3.086, -15.755], [-5.713, 5.912, -15.753], [-0.764, 0.942, -15.779], [-7.882, 3.738, -15.776], [-1.357, 3.694, -14.195], [-3.478, 1.509, -14.18], [-5.173, 3.212, -14.149], [-6.732, 4.749, -14.164], [2.392, 4.258, -14.147], [-2.982, 5.36, -14.144], [-4.538, 6.88, -14.086], [0.212, 2.11, -14.123], [-3.268, 3.438, -14.138], [-1.049, 5.602, -14.161], [2.172, 2.335, -14.104], [-0.012, 0.172, -14.149], [1.595, 5.022, -12.595], [-3.669, 6.064, -12.538], [-5.901, 4.082, -12.582], [-2.564, 2.612, -12.448], [-0.662, 2.905, -12.525], [1.264, 3.129, -12.523], [-0.826, 0.959, -12.492], [-4.005, 4.17, -12.348], [-1.769, 6.454, -12.499], [-5.622, 5.987, -12.283], [-3.503, 8.041, -12.481], [-0.322, 4.841, -12.422], [-0.109, 2.146, -10.893], [1.576, 2.064, -10.834], [-2.153, 4.473, -10.193], [2.129, 4.39, -9.823], [-6.445, 4.074, -9.781], [-0.151, 4.434, -8.461], [-4.133, 4.279, -8.468], [4.297, 4.324, -8.327], [-4.318, 6.443, -6.878], [-0.015, 2.221, -6.897], [0.008, 6.513, -6.846], [-2.162, 2.162, -5.35], [-2.162, 6.486, -5.35], [2.162, 2.162, -5.35], [-2.162, 4.324, -3.822], [-6.486, 4.324, -3.822], [2.162, 4.324, -3.822], [0.0, 0.0, -2.293], [0.0, 4.324, -2.293], [-4.324, 4.324, -2.293], [0.0, 2.162, -0.764], [0.0, 6.486, -0.764], [-4.324, 6.486, -0.764], [-2.162, 6.486, 0.764], [2.162, 2.162, 0.764], [-2.162, 2.162, 0.764], [-6.486, 4.324, 2.293], [2.162, 4.324, 2.293], [-2.162, 4.324, 2.293], [0.0, 4.324, 3.822], [-4.324, 4.324, 3.822], [0.0, 0.0, 3.822], [0.0, 6.486, 5.35], [-4.324, 6.486, 5.35], [0.0, 2.162, 5.35], [2.16, 2.17, 6.871], [-2.145, 2.143, 6.868], [-2.175, 6.49, 6.867], [-2.134, 4.313, 8.387], [-6.54, 4.329, 8.404], [2.238, 4.319, 8.443], [-4.353, 4.043, 9.808], [0.068, 4.53, 9.883], [-4.287, 8.61, 10.109], [-3.958, 6.049, 11.592], [-0.346, 2.489, 11.645], [-0.174, 6.508, 11.646], [-6.664, 4.472, 12.681], [2.394, 4.048, 12.684], [-2.661, 3.615, 13.232], [4.355, 4.244, 12.822], [-6.434, 6.43, 12.902], [-0.226, 4.504, 14.332], [-1.828, 5.999, 14.285], [-3.755, 5.861, 14.431], [-5.933, 3.651, 14.408], [-4.05, 3.932, 14.472], [-0.459, 2.59, 14.479], [-2.378, 2.236, 14.449], [1.746, 4.677, 14.511], [-3.52, 7.759, 14.363], [-0.682, 0.672, 14.424], [-5.676, 5.583, 14.416], [1.453, 2.794, 14.468], [2.462, 3.936, 16.099], [-6.646, 4.384, 16.029], [-5.142, 2.84, 16.016], [-1.049, 5.243, 16.01], [-2.994, 5.023, 16.068], [-4.522, 6.554, 16.097], [-3.214, 3.064, 16.018], [0.877, 5.465, 16.075], [-1.267, 3.312, 16.115], [0.279, 1.765, 16.108], [-6.441, 6.32, 16.085], [-8.581, 4.17, 16.055], [-5.886, 3.607, 17.704], [-0.478, 2.554, 17.736], [-3.726, 5.788, 17.723], [1.673, 4.71, 17.728], [-1.792, 6.0, 17.679], [-0.708, 0.613, 17.711], [-3.962, 3.845, 17.684], [1.447, 2.78, 17.718], [-0.266, 4.495, 17.683], [-7.821, 3.391, 17.704], [-2.42, 2.317, 17.69], [-5.649, 5.546, 17.712], [-6.415, 6.34, 19.344], [-1.022, 5.256, 19.338], [-8.569, 4.171, 19.351], [-3.186, 3.096, 19.355], [-6.645, 4.402, 19.334], [-1.259, 3.333, 19.358], [-4.49, 6.571, 19.346], [-3.427, 1.175, 19.336], [-5.105, 2.857, 19.337], [0.308, 1.779, 19.357], [-2.938, 5.011, 19.338], [2.473, 3.938, 19.338]]}}, {"contact_face": "(100)", "contact_strains_percent": [-4.9, -4.9], "area_angstrom2": 93.5, "formula": "H108Nb50Te40Zn40", "electron_barrier_eV": 0.92, "hole_barrier_eV": 1.04, "interface_energy_J_per_m2": 1.65, "rough_electron_barriers_at_the_semiconductors_upper_and_lower_faces_from_the_field_in_its_middle_eV": [1.3, 0.55], "k_mesh": [4, 4, 1], "largest_force_eV_per_angstrom": 0.041, "relaxation_settled": true, "thickest_mixed_layer_angstrom": 0.0, "contact_atoms": 158, "contact_atoms_over_3.6_angstrom_from_the_semiconductors": 106, "structure_from_the_learned_potential": {"lattice_angstrom": [[4.324, 8.647, 0.0], [-8.647, 4.324, 0.0], [-2.543, -3.521, 37.562]], "species": ["H", "H", "H", "H", "H", "H", "H", "H", "H", "H", "H", "H", "H", "H", "H", "H", "H", "H", "H", "H", "Nb", "Nb", "Nb", "Nb", "Nb", "Nb", "Nb", "Nb", "Nb", "Nb", "H", "H", "H", "H", "H", "H", "H", "H", "H", "Te", "Te", "Te", "Te", "Te", "Zn", "Zn", "Zn", "Zn", "Zn", "Te", "Te", "Te", "Te", "Te", "Zn", "Zn", "Zn", "Zn", "Zn", "Te", "Te", "Te", "Te", "Te", "Zn", "Zn", "Zn", "Zn", "Zn", "Te", "Te", "Te", "Te", "Te", "Zn", "Zn", "Zn", "Zn", "Zn", "Te", "Te", "Te", "Te", "Te", "Zn", "Zn", "Zn", "Zn", "Zn", "Te", "Te", "Te", "Te", "Te", "Zn", "Zn", "Zn", "Zn", "Zn", "Te", "Te", "Te", "Te", "Te", "Zn", "Zn", "Zn", "Zn", "Zn", "Te", "Te", "Te", "Te", "Te", "Zn", "Zn", "Zn", "Zn", "Zn", "H", "H", "H", "H", "H", "H", "H", "H", "H", "H", "H", "H", "H", "H", "H", "H", "H", "H", "H", "Nb", "Nb", "Nb", "Nb", "Nb", "Nb", "Nb", "Nb", "Nb", "Nb", "H", "H", "H", "H", "H", "H", "H", "H", "H", "H", "H", "H", "H", "H", "H", "H", "H", "H", "H", "H", "Nb", "Nb", "Nb", "Nb", "Nb", "Nb", "Nb", "Nb", "Nb", "Nb", "H", "H", "H", "H", "H", "H", "H", "H", "H", "H", "H", "H", "H", "H", "H", "H", "H", "H", "H", "H", "Nb", "Nb", "Nb", "Nb", "Nb", "Nb", "Nb", "Nb", "Nb", "Nb", "H", "H", "H", "H", "H", "H", "H", "H", "H", "H", "H", "H", "H", "H", "H", "H", "H", "H", "H", "H", "Nb", "Nb", "Nb", "Nb", "Nb", "Nb", "Nb", "Nb", "Nb", "Nb"], "cartesian_positions_angstrom": [[3.021, 6.553, -13.659], [-2.63, 10.63, -13.624], [-5.21, 3.126, -13.517], [-2.242, 2.672, -13.477], [-4.324, 9.27, -13.609], [-3.958, 12.194, -13.549], [-3.072, 7.541, -13.449], [-0.912, 0.976, -13.468], [1.496, 8.309, -13.445], [1.204, 5.294, -13.439], [-6.092, 7.81, -13.408], [-1.197, 8.765, -13.429], [-6.497, 5.038, -13.383], [-3.444, 4.6, -13.35], [0.362, 10.03, -13.401], [-1.6, 5.7, -13.32], [-0.506, 3.828, -13.335], [0.696, 2.25, -13.292], [-4.718, 6.226, -13.289], [-0.037, 6.854, -13.311], [-2.818, 9.174, -12.333], [-5.812, 9.456, -12.321], [-3.74, 2.958, -12.262], [3.132, 8.002, -12.346], [-6.73, 3.436, -12.213], [-3.079, 6.155, -12.066], [-0.141, 5.273, -12.032], [-0.962, 2.335, -12.056], [0.119, 8.404, -11.985], [-6.433, 6.48, -11.889], [-4.311, 9.315, -11.231], [-4.012, 12.216, -11.269], [0.136, 10.111, -11.169], [-5.201, 3.182, -11.142], [2.949, 6.581, -11.155], [-2.594, 10.586, -11.102], [-4.687, 6.448, -11.05], [0.562, 2.075, -10.968], [0.219, 6.809, -10.934], [-2.165, 4.224, -10.161], [2.387, 9.142, -9.983], [-2.256, 7.968, -9.949], [2.031, 4.161, -9.877], [-6.494, 4.65, -9.684], [0.042, 8.626, -8.665], [-4.361, 8.636, -8.412], [-4.321, 4.306, -8.325], [-4.316, 12.992, -8.276], [-0.1, 4.35, -8.33], [-0.004, 10.725, -6.975], [-4.312, 6.484, -6.854], [-4.32, 10.784, -6.908], [-0.023, 2.214, -6.828], [0.019, 6.551, -6.95], [2.162, 6.486, -5.35], [-2.162, 2.162, -5.35], [-2.162, 6.486, -5.35], [-2.162, 10.809, -5.35], [-6.486, 6.486, -5.35], [2.162, 8.647, -3.822], [-2.162, 4.324, -3.822], [-2.162, 8.647, -3.822], [-6.486, 4.324, -3.822], [-6.486, 8.647, -3.822], [-4.324, 8.647, -2.293], [0.0, 0.0, -2.293], [0.0, 4.324, -2.293], [0.0, 8.647, -2.293], [-4.324, 4.324, -2.293], [-4.324, 10.809, -0.764], [0.0, 2.162, -0.764], [0.0, 6.486, -0.764], [0.0, 10.809, -0.764], [-4.324, 6.486, -0.764], [-2.162, 6.486, 0.764], [-2.162, 10.809, 0.764], [-6.486, 6.486, 0.764], [2.162, 6.486, 0.764], [-2.162, 2.162, 0.764], [-2.162, 8.647, 2.293], [-6.486, 4.324, 2.293], [-6.486, 8.647, 2.293], [2.162, 8.647, 2.293], [-2.162, 4.324, 2.293], [0.0, 4.324, 3.822], [0.0, 8.647, 3.822], [-4.324, 4.324, 3.822], [-4.324, 8.647, 3.822], [-8.647, 4.324, 3.822], [0.0, 6.486, 5.35], [0.0, 10.809, 5.35], [-4.324, 6.486, 5.35], [-4.324, 10.809, 5.35], [0.0, 2.162, 5.35], [-6.49, 6.471, 6.873], [2.167, 6.496, 6.872], [-2.161, 2.168, 6.882], [-2.161, 6.483, 6.869], [-2.162, 10.8, 6.879], [-2.134, 8.636, 8.398], [2.16, 4.322, 8.37], [-2.19, 4.333, 8.404], [-6.521, 4.312, 8.42], [2.193, 8.652, 8.418], [-4.316, 8.606, 9.88], [-4.36, 4.364, 9.93], [-0.01, 4.362, 9.888], [0.03, 8.6, 9.928], [-0.004, 0.0, 10.015], [-4.319, 2.16, 11.418], [-4.378, 10.716, 11.472], [-4.448, 6.518, 11.478], [0.064, 2.246, 11.472], [0.13, 6.454, 11.47], [-2.154, 6.485, 12.653], [-2.18, 10.671, 12.9], [-2.12, 2.266, 12.905], [-6.614, 7.292, 13.352], [2.371, 5.652, 13.368], [-2.549, 3.381, 14.314], [1.292, 9.142, 14.362], [2.6, 7.385, 14.337], [-0.811, 4.704, 14.347], [-3.826, 5.088, 14.429], [-1.711, 9.588, 14.32], [-3.418, 8.229, 14.328], [-6.842, 5.57, 14.343], [0.832, 6.084, 14.39], [-5.536, 3.84, 14.376], [-2.932, 11.367, 14.425], [-5.069, 6.888, 14.404], [-2.125, 6.482, 14.36], [0.44, 3.033, 14.406], [-0.417, 7.829, 14.414], [-4.671, 9.94, 14.415], [-8.61, 4.333, 14.418], [-4.292, 2.14, 14.498], [-1.31, 1.603, 14.442], [-2.303, 4.937, 15.532], [0.706, 4.544, 15.505], [1.094, 7.604, 15.558], [-4.92, 8.426, 15.513], [-5.337, 5.369, 15.565], [-1.935, 8.028, 15.528], [-1.484, 11.037, 15.562], [-2.775, 1.933, 15.559], [-4.535, 11.494, 15.579], [0.287, 1.49, 15.581], [-2.125, 6.485, 16.784], [0.881, 6.07, 16.81], [-0.423, 7.818, 16.833], [-3.825, 5.18, 16.834], [2.613, 7.388, 16.83], [-2.569, 3.465, 16.839], [-4.727, 9.943, 16.822], [-0.771, 4.76, 16.818], [-3.459, 8.249, 16.824], [-6.859, 5.628, 16.836], [-1.712, 9.507, 16.841], [-3.021, 11.272, 16.842], [-6.433, 8.674, 16.803], [-5.144, 6.911, 16.814], [-1.242, 1.729, 16.839], [1.302, 9.096, 16.865], [-4.296, 2.168, 16.859], [-8.634, 4.335, 16.86], [0.46, 3.044, 16.822], [-5.594, 3.883, 16.863], [-4.077, 3.69, 18.027], [-0.212, 9.309, 18.042], [-0.626, 6.291, 17.985], [-1.05, 3.259, 17.994], [-7.116, 4.134, 18.018], [-3.223, 9.758, 18.006], [-3.629, 6.723, 17.977], [2.821, 8.883, 18.026], [2.398, 5.868, 17.975], [-6.663, 7.169, 17.973], [-2.563, 3.46, 19.236], [1.31, 9.105, 19.253], [0.895, 6.108, 19.212], [0.471, 3.055, 19.205], [-5.603, 3.904, 19.236], [-1.722, 9.554, 19.258], [-2.128, 6.521, 19.225], [-8.632, 4.34, 19.23], [-4.738, 10.011, 19.209], [-5.148, 6.958, 19.198], [-6.457, 8.68, 19.198], [-6.903, 5.667, 19.213], [-3.009, 11.269, 19.245], [-3.409, 8.228, 19.214], [-0.853, 4.78, 19.207], [-1.312, 1.762, 19.233], [2.603, 7.365, 19.238], [-3.864, 5.223, 19.212], [-4.32, 2.185, 19.258], [-0.413, 7.786, 19.245], [-1.501, 11.065, 20.484], [-1.918, 8.039, 20.466], [-2.359, 4.995, 20.427], [-2.812, 1.966, 20.479], [-4.527, 11.497, 20.459], [-4.927, 8.494, 20.405], [-5.381, 5.44, 20.417], [1.096, 7.599, 20.472], [0.668, 4.588, 20.41], [0.213, 1.543, 20.422], [-4.316, 2.21, 21.724], [-0.405, 7.838, 21.716], [-0.842, 4.779, 21.648], [-1.284, 1.716, 21.684], [-3.018, 11.293, 21.693], [-3.436, 8.32, 21.678], [-3.882, 5.195, 21.662], [2.614, 7.405, 21.693], [-6.441, 8.79, 21.596], [-6.91, 5.634, 21.609], [0.382, 3.074, 21.604], [-8.664, 4.376, 21.684], [-4.71, 9.975, 21.691], [-5.109, 6.968, 21.582], [-2.627, 3.497, 21.675], [1.306, 9.102, 21.722], [0.879, 6.077, 21.688], [-5.579, 3.951, 21.691], [-1.699, 9.547, 21.719], [-2.126, 6.498, 21.645], [-3.208, 9.833, 22.976], [-3.632, 6.746, 22.852], [-4.077, 3.715, 22.978], [-0.182, 9.356, 22.982], [2.421, 5.917, 22.94], [-6.669, 7.227, 22.71], [-7.132, 4.154, 22.905], [-0.661, 6.284, 22.918], [-1.125, 3.27, 22.883], [2.805, 8.869, 22.982]]}, "structure_relaxed_in_r2scan": {"lattice_angstrom": [[4.324, 8.647, 0.0], [-8.647, 4.324, 0.0], [-2.513, -3.533, 37.408]], "species": ["H", "H", "H", "H", "H", "H", "H", "H", "H", "H", "H", "H", "H", "H", "H", "H", "H", "H", "H", "H", "Nb", "Nb", "Nb", "Nb", "Nb", "Nb", "Nb", "Nb", "Nb", "Nb", "H", "H", "H", "H", "H", "H", "H", "H", "H", "Te", "Te", "Te", "Te", "Te", "Zn", "Zn", "Zn", "Zn", "Zn", "Te", "Te", "Te", "Te", "Te", "Zn", "Zn", "Zn", "Zn", "Zn", "Te", "Te", "Te", "Te", "Te", "Zn", "Zn", "Zn", "Zn", "Zn", "Te", "Te", "Te", "Te", "Te", "Zn", "Zn", "Zn", "Zn", "Zn", "Te", "Te", "Te", "Te", "Te", "Zn", "Zn", "Zn", "Zn", "Zn", "Te", "Te", "Te", "Te", "Te", "Zn", "Zn", "Zn", "Zn", "Zn", "Te", "Te", "Te", "Te", "Te", "Zn", "Zn", "Zn", "Zn", "Zn", "Te", "Te", "Te", "Te", "Te", "Zn", "Zn", "Zn", "Zn", "Zn", "H", "H", "H", "H", "H", "H", "H", "H", "H", "H", "H", "H", "H", "H", "H", "H", "H", "H", "H", "Nb", "Nb", "Nb", "Nb", "Nb", "Nb", "Nb", "Nb", "Nb", "Nb", "H", "H", "H", "H", "H", "H", "H", "H", "H", "H", "H", "H", "H", "H", "H", "H", "H", "H", "H", "H", "Nb", "Nb", "Nb", "Nb", "Nb", "Nb", "Nb", "Nb", "Nb", "Nb", "H", "H", "H", "H", "H", "H", "H", "H", "H", "H", "H", "H", "H", "H", "H", "H", "H", "H", "H", "H", "Nb", "Nb", "Nb", "Nb", "Nb", "Nb", "Nb", "Nb", "Nb", "Nb", "H", "H", "H", "H", "H", "H", "H", "H", "H", "H", "H", "H", "H", "H", "H", "H", "H", "H", "H", "H", "Nb", "Nb", "Nb", "Nb", "Nb", "Nb", "Nb", "Nb", "Nb", "Nb"], "cartesian_positions_angstrom": [[2.98, 6.556, -13.607], [-2.646, 10.612, -13.556], [-5.247, 3.149, -13.48], [-2.214, 2.666, -13.43], [-4.352, 9.242, -13.565], [-3.943, 12.213, -13.513], [-3.076, 7.491, -13.438], [-0.933, 1.004, -13.442], [1.457, 8.29, -13.389], [1.16, 5.252, -13.438], [-6.128, 7.763, -13.387], [-1.198, 8.719, -13.398], [-6.517, 5.051, -13.326], [-3.454, 4.621, -13.279], [0.35, 9.975, -13.342], [-1.639, 5.67, -13.285], [-0.524, 3.833, -13.313], [0.707, 2.239, -13.256], [-4.741, 6.242, -13.236], [-0.058, 6.88, -13.26], [-2.819, 9.094, -12.412], [-5.888, 9.403, -12.402], [-3.738, 2.954, -12.354], [3.112, 8.046, -12.433], [-6.745, 3.454, -12.267], [-3.088, 6.168, -12.087], [-0.157, 5.274, -12.082], [-0.908, 2.35, -12.082], [0.111, 8.404, -11.988], [-6.43, 6.478, -11.921], [-4.353, 9.247, -11.353], [-4.039, 12.219, -11.339], [0.086, 10.135, -11.221], [-5.167, 3.272, -11.253], [2.898, 6.578, -11.301], [-2.6, 10.556, -11.228], [-4.7, 6.373, -11.054], [0.581, 2.138, -10.936], [0.245, 6.779, -10.976], [-2.198, 4.202, -10.186], [2.404, 9.084, -10.002], [-2.268, 8.024, -9.957], [2.104, 4.199, -9.882], [-6.516, 4.593, -9.72], [0.059, 8.614, -8.687], [-4.356, 8.652, -8.367], [-4.35, 4.285, -8.329], [-4.302, 13.004, -8.252], [-0.073, 4.363, -8.406], [0.0, 10.709, -6.957], [-4.306, 6.471, -6.85], [-4.32, 10.801, -6.87], [-0.028, 2.237, -6.833], [0.016, 6.544, -6.95], [2.162, 6.486, -5.35], [-2.162, 2.162, -5.35], [-2.162, 6.486, -5.35], [-2.162, 10.809, -5.35], [-6.486, 6.486, -5.35], [2.162, 8.647, -3.822], [-2.162, 4.324, -3.822], [-2.162, 8.647, -3.822], [-6.486, 4.324, -3.822], [-6.486, 8.647, -3.822], [-4.324, 8.647, -2.293], [0.0, 0.0, -2.293], [0.0, 4.324, -2.293], [0.0, 8.647, -2.293], [-4.324, 4.324, -2.293], [-4.324, 10.809, -0.764], [0.0, 2.162, -0.764], [0.0, 6.486, -0.764], [0.0, 10.809, -0.764], [-4.324, 6.486, -0.764], [-2.162, 6.486, 0.764], [-2.162, 10.809, 0.764], [-6.486, 6.486, 0.764], [2.162, 6.486, 0.764], [-2.162, 2.162, 0.764], [-2.162, 8.647, 2.293], [-6.486, 4.324, 2.293], [-6.486, 8.647, 2.293], [2.162, 8.647, 2.293], [-2.162, 4.324, 2.293], [0.0, 4.324, 3.822], [0.0, 8.647, 3.822], [-4.324, 4.324, 3.822], [-4.324, 8.647, 3.822], [-8.647, 4.324, 3.822], [0.0, 6.486, 5.35], [0.0, 10.809, 5.35], [-4.324, 6.486, 5.35], [-4.324, 10.809, 5.35], [0.0, 2.162, 5.35], [-6.492, 6.492, 6.895], [2.169, 6.479, 6.895], [-2.162, 2.154, 6.895], [-2.162, 6.485, 6.87], [-2.162, 10.816, 6.893], [-2.158, 8.636, 8.387], [2.163, 4.324, 8.415], [-2.169, 4.335, 8.388], [-6.53, 4.329, 8.423], [2.204, 8.64, 8.425], [-4.297, 8.631, 9.941], [-4.341, 4.412, 9.895], [-0.026, 4.34, 9.938], [0.011, 8.551, 9.895], [-0.001, 0.003, 10.058], [-4.318, 2.158, 11.307], [-4.349, 10.742, 11.549], [-4.448, 6.512, 11.503], [0.043, 2.231, 11.544], [0.126, 6.457, 11.499], [-2.159, 6.437, 12.725], [-2.062, 10.812, 12.924], [-2.239, 2.161, 12.914], [-6.634, 7.291, 13.476], [2.376, 5.702, 13.488], [-2.556, 3.416, 14.336], [1.316, 9.131, 14.409], [2.6, 7.427, 14.41], [-0.826, 4.758, 14.414], [-3.846, 5.16, 14.445], [-1.729, 9.575, 14.366], [-3.453, 8.249, 14.436], [-6.87, 5.584, 14.403], [0.821, 6.084, 14.455], [-5.598, 3.877, 14.412], [-3.029, 11.334, 14.491], [-5.086, 6.924, 14.469], [-2.142, 6.502, 14.445], [0.418, 3.049, 14.469], [-0.438, 7.841, 14.466], [-4.686, 9.969, 14.497], [-8.627, 4.355, 14.51], [-4.308, 2.174, 14.494], [-1.248, 1.683, 14.496], [-2.337, 4.95, 15.581], [0.668, 4.554, 15.603], [1.079, 7.612, 15.626], [-4.942, 8.453, 15.614], [-5.353, 5.391, 15.622], [-1.943, 8.039, 15.611], [-1.51, 11.056, 15.583], [-2.777, 1.958, 15.579], [-4.556, 11.514, 15.669], [0.286, 1.525, 15.662], [-2.139, 6.491, 16.794], [0.867, 6.079, 16.822], [-0.431, 7.82, 16.846], [-3.846, 5.185, 16.838], [2.581, 7.396, 16.858], [-2.562, 3.474, 16.843], [-4.745, 9.96, 16.845], [-0.815, 4.762, 16.836], [-3.463, 8.246, 16.847], [-6.854, 5.633, 16.857], [-1.722, 9.537, 16.841], [-3.019, 11.272, 16.853], [-6.462, 8.678, 16.828], [-5.146, 6.928, 16.823], [-1.258, 1.747, 16.841], [1.3, 9.117, 16.856], [-4.303, 2.179, 16.836], [-8.619, 4.357, 16.88], [0.471, 3.064, 16.851], [-5.58, 3.896, 16.856], [-4.075, 3.679, 18.05], [-0.215, 9.326, 18.051], [-0.644, 6.296, 18.016], [-1.052, 3.252, 18.039], [-7.093, 4.137, 18.044], [-3.224, 9.759, 18.034], [-3.636, 6.715, 18.015], [2.82, 8.893, 18.041], [2.385, 5.872, 18.014], [-6.657, 7.16, 18.018], [-2.566, 3.453, 19.237], [1.3, 9.092, 19.224], [0.874, 6.092, 19.201], [0.472, 3.048, 19.203], [-5.584, 3.907, 19.234], [-1.721, 9.542, 19.245], [-2.137, 6.516, 19.231], [-8.622, 4.337, 19.204], [-4.745, 9.995, 19.199], [-5.142, 6.957, 19.204], [-6.452, 8.679, 19.199], [-6.876, 5.656, 19.212], [-2.995, 11.268, 19.226], [-3.415, 8.23, 19.208], [-0.853, 4.78, 19.207], [-1.291, 1.752, 19.23], [2.602, 7.379, 19.222], [-3.848, 5.208, 19.209], [-4.307, 2.179, 19.248], [-0.433, 7.805, 19.225], [-1.489, 11.051, 20.438], [-1.923, 8.033, 20.439], [-2.359, 4.985, 20.409], [-2.798, 1.94, 20.438], [-4.514, 11.489, 20.4], [-4.928, 8.483, 20.388], [-5.358, 5.442, 20.393], [1.084, 7.592, 20.412], [0.671, 4.572, 20.385], [0.24, 1.525, 20.382], [-4.316, 2.167, 21.646], [-0.408, 7.811, 21.657], [-0.844, 4.76, 21.61], [-1.273, 1.696, 21.619], [-3.009, 11.284, 21.626], [-3.434, 8.305, 21.659], [-3.869, 5.172, 21.633], [2.616, 7.369, 21.592], [-6.439, 8.759, 21.551], [-6.892, 5.627, 21.554], [0.397, 3.055, 21.556], [-8.651, 4.36, 21.621], [-4.688, 9.978, 21.648], [-5.099, 6.962, 21.555], [-2.602, 3.469, 21.6], [1.298, 9.08, 21.646], [0.872, 6.072, 21.626], [-5.564, 3.935, 21.625], [-1.7, 9.54, 21.665], [-2.13, 6.484, 21.598], [-3.18, 9.829, 22.906], [-3.623, 6.72, 22.782], [-4.06, 3.648, 22.854], [-0.184, 9.326, 22.868], [2.422, 5.899, 22.825], [-6.666, 7.204, 22.638], [-7.113, 4.145, 22.8], [-0.661, 6.267, 22.832], [-1.121, 3.245, 22.798], [2.799, 8.831, 22.842]]}}], "notes_on_the_results": {"notes": ["in cell 2 the two interfaces together are rich in the semiconductor's anions, as the search could choose among a face's endings and add atoms; a real contact with fewer to draw on could have another barrier", "the search could add or remove atoms at the chemical potentials given, as if from a reservoir, and the interface energy includes what that gained; had the two crystals been their only source, with pure elements left over, the same cells would give 1.73 J/m², or less if those elements reacted in turn", "the calculated gap is 0.2 to 0.4 eV narrower than the measured one"]}, "run_times": ["structure search with the learned potential PET-MAD, 4 runs (85 to 239 atoms): 485 to 1,116 s each on 16 vCPUs (Intel Xeon).", "r²SCAN relaxation in our DFT code, 4 runs (85 to 239 atoms): 81 to 880 s each on 16 vCPUs (AMD EPYC, Intel Xeon).", "r²SCAN single point in our DFT code (239 atoms): 429 s on 60 vCPUs (AMD EPYC).", "r²SCAN single point in our DFT code, 2 runs (85 to 136 atoms): 50 to 171 s each on 16 vCPUs (AMD EPYC).", "r²SCAN single point in our DFT code (238 atoms): 184 s on 60 vCPUs (AMD EPYC)."]}